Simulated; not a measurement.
{"formula": "C7H5NSSe", "space_group": "P2_1/c", "property": "refractive index and optical absorption", "method": {"name": "r²SCAN+rVV10 by independent particles, moved to HSE06's gap, without excitons, local fields, phonons or spin–orbit coupling", "program": "dft", "known_error": "In our tests on three crystals of molecules or rare-gas atoms the refractive index was 6 to 9% too high, partly because their relaxed cells are denser than the measured ones."}, "notes": ["Local fields, which are strong in a molecule or a molecular ion, would lower the index most along its bonds, and can halve the birefringence.", "The onsets rest on HSE06's gap, which is too narrow in such crystals, and leave out excitons, which lower a real edge and so take back much of that error, or reverse it. In our two tests, that gap lay 0.3 and 0.4 eV above the measured edge of absorption.", "Coordinates of k are in the reciprocal axes of the conventional cell.", "The remaining notes are on the crystal's structure and ground state.", "In a crystal of molecules, the gap in r²SCAN+rVV10 was typically 35 to 45% narrower than by G₀W₀ in our tests."], "structure": {"cell": {"a": 8.046, "b": 6.012, "c": 15.555, "beta": 108.55}, "sites": [["C", "4e", 0.0042, 0.1464, 0.1248], ["C", "4e", 0.0542, 0.6892, 0.8282], ["C", "4e", 0.0956, 0.0411, 0.9092], ["C", "4e", 0.2148, 0.7098, 0.813], ["C", "4e", 0.2573, 0.0599, 0.8953], ["C", "4e", 0.3155, 0.6032, 0.3469], ["C", "4e", 0.479, 0.7186, 0.6021], ["H", "4e", 0.0264, 0.0438, 0.6968], ["H", "4e", 0.0477, 0.1699, 0.9441], ["H", "4e", 0.1307, 0.1652, 0.1147], ["H", "4e", 0.2597, 0.5846, 0.7755], ["H", "4e", 0.3585, 0.1402, 0.4637], ["N", "4e", 0.376, 0.2324, 0.9228], ["Se", "4e", 0.3012, 0.58, 0.0797], ["S", "4e", 0.4828, 0.0246, 0.1624]], "relaxed_in": "r²SCAN+rVV10", "starting_structure": "a measured one from the Crystallography Open Database"}, "values": {"refractive_index_at_long_wavelengths": 2.05, "electronic_permittivity": 4.19, "refractive_index_at_589_nm": 2.18, "refractive_index_at_589_nm_by_polarisation": {"perpendicular to the ab plane": 1.83, "along b": 2.3, "along a": 2.38}, "birefringence_at_long_wavelengths": 0.445, "birefringence_at_589_nm": 0.552, "abbe_number": 8.6, "onset_of_direct_absorption_at_1_per_μm_eV": 3.27, "onset_above_band_gap_eV": 0.03, "onset_of_direct_absorption_at_10_per_μm_eV": 3.35, "direct_absorption_at_589_nm_per_μm": 0, "efficiency_of_an_ideal_solar_cell_0.5_μm_thick_by_direct_absorption_percent": 2.4}, "ground_state": {"method": "r²SCAN+rVV10", "program": "dft", "energy_above_hull_meV_per_atom": 203, "magnetic_order": "none"}, "notes_on_the_results": {"notes": ["Every transition is moved up by 0.61 eV, which makes the least direct gap 3.27 eV, as in HSE06. The band gap in HSE06 is 3.24 eV, and without phonons nothing is absorbed between the two.", "The transition across r²SCAN+rVV10's least direct gap, at a point near k = (0.47, 0.46, 0.04), is weak: its Kane energy 2|p|²/m is 0.05 eV, as a mean over polarisations. Several states lie at each end, and the Kane energy is summed over those at one end. The first transition at that point whose mean Kane energy is 1 eV or more lies 0.10 eV higher. But absorption is strong just above that gap, so the transition across the least direct gap doesn't describe the edge.", "The polarisations' onsets lie close together: their spread, from where one reaches 1 per μm to where all do, is 0.02 eV.", "Up to 10 eV, the mean ε₂, smoothed by 0.1 eV, has 5 peaks, of which the lowest in energy and the most prominent are 7.2 at 3.5 eV, 2.8 at 4.8 eV, 3.8 at 5.4 eV and 3.6 at 6.2 eV."]}, "run_times": {"this_property": ["HSE06 single point with band energies (60 atoms, 12 k-points, bands at 9 k-points): 53 s on 32 vCPUs (Intel Xeon).", "r²SCAN+rVV10 single point with independent-particle optics (60 atoms, 32 k-points, 16-point k-mesh for the optics, 281 bands, k·p interpolation between the k-points): 56 s on 16 vCPUs (AMD EPYC).", "r²SCAN+rVV10 single point with independent-particle optics (60 atoms, 32 k-points, 1 k-point for the optics, 89 empty bands): 63 s on 16 vCPUs (Intel Xeon).", "Together these used 60 vCPU-minutes."]}}